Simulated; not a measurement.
{"formula": "RaThN2", "space_group": "P6_3/mmc", "property": "Bader charges", "method": {"name": "r²SCAN, with Bader's analysis of the density", "program": "our DFT code", "known_error": "In our tests on over 100 crystals, our DFT code's and VASP's mean charges of an element differed by 0.01 e in the median, and by about 0.3 e at most, in perchlorates, where our DFT code's match a calculation with all the electrons."}, "notes": ["A Bader charge is not an oxidation state: in a salt it's usually smaller, and in an alloy it also counts how the atoms share the space.", "Our own script averages the atoms' charges, and gives any maximum of the density on a bond between two like atoms of a non-metal or metalloid to those atoms.", "The values leave out spin–orbit coupling.", "The remaining notes are on the crystal's structure and ground state.", "Nearly all the compounds of Ra from which the hull is built are copies of like elements' compounds, so a missing competing phase is likelier than usual."], "structure": {"cell": {"a": 3.79, "c": 13.152}, "sites": [["Ra", "2c", "1/3", "2/3", 0.25], ["Th", "2a", 0, 0, 0], ["N", "4f", "1/3", "2/3", 0.5948]], "relaxed_in": "r²SCAN", "starting_structure": "a calculated one, made by putting other elements into a structure from the Materials Project or the Crystallography Open Database, with its cell estimated from like compounds, by learned potentials and a fit to DFT's volumes"}, "values": {"mean_charges_e": {"Ra": 1.33, "Th": 2.36, "N": -1.85}, "mean_basin_volumes_Å3": {"Ra": 27.8, "Th": 19.7, "N": 17.2}}, "ground_state": {"method": "r²SCAN", "program": "our DFT code", "energy_above_hull_meV_per_atom": 0, "magnetic_order": "none"}, "notes_on_the_results": {"notes": ["The remaining notes are on the crystal's structure and ground state.", "At its size, the gap in r²SCAN is typically 20 to 40% too narrow, by our tests, and can be under half the real one."]}, "run_times": {"this_property": ["Our DFT code, r²SCAN single point with Bader charges (8 atoms, 300 k-points): 9 s on 4 vCPUs (Intel Xeon)."]}}